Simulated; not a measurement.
{"formula": "NaAgCl2", "space_group": "R-3m", "property": "effective masses", "method": {"name": "r²SCAN without spin–orbit coupling or phonons, as the bare bands' conductivity masses, averaged over each edge's carriers at 300 K", "program": "The DFT code and BoltzTraP2 26.3.1", "known_error": "In our tests against HSE06 with spin–orbit coupling, r²SCAN's mean masses were 8% off for the electrons of 12 semiconductors and 13% off for the holes of nine, which were mostly too light."}, "notes": ["A carrier's mass is the harmonic mean over directions.", "The distance to the next band is the least at one k-point, among the states within 0.1 eV of the edge.", "Coordinates of k are in the reciprocal axes of the conventional cell.", "The remaining notes are on the crystal's structure and ground state.", "r²SCAN puts Cu's and Ag's filled d levels too high, so such a compound's gap is typically 1 to 2 eV too narrow, and can close."], "caution": "Some of these results are doubtful; see the notes after them.", "values": {"electron_mass_mₑ": 0.38, "electron_density_of_states_mass_mₑ": 0.37, "effective_density_of_conduction_states_at_300_K_per_cm3": 5.7e+18, "conduction_bottom_at": "Γ", "distance_to_the_next_conduction_band_eV": 2.61, "hole_mass_mₑ": 2.6, "hole_masses_by_direction_mₑ": {"in the ab plane": 3.0, "along c": 2.0}, "hole_density_of_states_mass_mₑ": 9.3, "effective_density_of_valence_states_at_300_K_per_cm3": 7.1e+20, "valence_top_at": "zone-boundary point k = (0, 0.5, 1)", "distance_to_the_next_valence_band_eV": 0.0}, "structure": {"cell": {"a": 3.971, "c": 19.087}, "sites": [["Na", "3a", 0, 0, 0], ["Ag", "3b", 0, 0, 0.5], ["Cl", "6c", 0, 0, 0.2494]], "relaxed_in": "r²SCAN", "starting_structure": "a calculated one, made by putting other elements into a structure from the Materials Project or the Crystallography Open Database and relaxing it with the learned potential PET-OMat"}, "ground_state": {"method": "r²SCAN", "program": "dft", "energy_above_hull_meV_per_atom": 8, "magnetic_order": "none"}, "notes_on_the_results": {"notes": ["HSE06 puts the valence top at zone-boundary point k = (0, 0, 1.5), so the holes' masses may differ from these.", "The remaining notes are on the crystal's structure and ground state.", "The crystal's relaxation began in space group C2/m with 4 atoms in the primitive cell, and ended within 0.03 Å of the higher symmetry of space group R-3m."]}, "run_times": {"this_property": ["r²SCAN single point with band energies, 5 runs (4 atoms, 108 k-points): from 9 s (bands at 163 k-points) to 13 s (bands at 320 k-points) on 4 vCPUs (Intel Xeon), summing to 54 s.", "BoltzTraP2, band interpolation and Boltzmann transport (4 atoms, 3 bands, 694 irreducible k-points): 9 s on 4 vCPUs (AMD EPYC).", "Together these used 4.2 vCPU-minutes."]}}